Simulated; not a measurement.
{"formula": "MnTi2S6", "space_group": "P-3m1", "property": "lattice thermal conductivity", "of": {"temperature_K": 300}, "method": {"name": "harmonic phonons by finite displacements in r²SCAN+rVV10", "program": "Our DFT code for the forces and phonopy 4.13 for the interpolation, with our own scripts for the force constants and sums", "known_error": "In our tests of r²SCAN, 11 of 136 crystals with a measured structure had an imaginary mode, and in 7 crystals whose lowest mode was at 20i to 73i cm⁻¹, VASP's lay within 9 cm⁻¹ of it."}, "notes": ["The remaining notes are on the crystal's structure and ground state.", "r²SCAN+rVV10 can choose the wrong magnetic order, or give one to a crystal that really has none."], "caution": "Some of these results are doubtful; see the notes after them.", "structure": {"cell": {"a": 3.395, "c": 17.052}, "sites": [["Mn", "1a", 0, 0, 0], ["Ti", "2c", 0, 0, 0.3312], ["S", "2d", "1/3", "2/3", 0.0756], ["S", "2d", "1/3", "2/3", 0.414], ["S", "2d", "1/3", "2/3", 0.7516]], "relaxed_in": "r²SCAN+rVV10", "starting_structure": "a calculated one, made by putting other elements into a structure from the Materials Project or the Crystallography Open Database and relaxing it with the learned potential PET-OMat"}, "values": {"conductivity_W_per_m_K": null}, "ground_state": {"method": "r²SCAN+rVV10", "program": "our DFT code", "energy_above_hull_meV_per_atom": 1, "magnetic_order": "ferromagnetic", "kind_of_order_is_decided_in_this_method": false}, "notes_on_the_results": {"notes": ["No conductivity was calculated, since the Boltzmann equation needs every phonon to be real.", "With so small a gap the electrons are smeared by 0.15 eV, as a metal's are, which can put some of them across it.", "There are imaginary modes at 2 of the 4 wavevectors that were calculated. The lowest calculated mode is 16i cm⁻¹ at L. It has 88% of its kinetic energy on Ti and 12% on S, and moves the atoms mostly perpendicular to c. Ti moves furthest. So the crystal would probably distort at 0 K, unless zero-point motion prevents it. Heat can make such a structure stable, which harmonic phonons can't show.", "The remaining notes are on the crystal's structure and ground state.", "The magnetic order is undecided, since the lowest states are too close to rank with confidence.", "Calculated moments can open a gap as narrow as this crystal's in one that is really a metal, as r²SCAN's do in TaSe₂, though a real gap may also be wider."]}, "run_times": {"this_property": ["Our DFT code, r²SCAN+rVV10 single point, 62 runs (spin-polarised): from 19 s (9 atoms, 1,600 k-points) to 4.8 min (18 atoms, 800 k-points) on 16 vCPUs, summing to 2.3 h.", "phonopy, phonon spectrum and thermal properties from given force constants (9 atoms): 1 s on 4 vCPUs (AMD EPYC).", "phonopy, phonon density of states from given force constants (9 atoms): 2 s on 4 vCPUs (AMD EPYC).", "Together these used 36 vCPU-hours."]}}